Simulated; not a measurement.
{"formula": "AgIr3O9", "space_group": "P2_1/m", "property": "plasma frequency and Fermi velocity", "method": {"name": "r²SCAN", "program": "The DFT code and BoltzTraP2 26.3.1", "known_error": "In our tests on 28 metals, its plasma frequencies missed the measured ones by 13% in the median and were mostly too high, most of all in the magnets Fe and FeSn, at 1.7 and 2.6 times the measured."}, "notes": ["BoltzTraP2 interpolated the bands from 1470 irreducible k-points. The sums over the Fermi surface are at 300 K, without spin–orbit coupling. The plasma frequency is Drude's, unscreened. All electrons are taken to have one mean free path λ, which isn't calculated. Correlations that make electrons heavier are left out.", "These are the figures of the magnetic order that is given, and can change much with that order.", "The remaining notes are on the crystal's structure and ground state.", "Without a U, r²SCAN can turn an insulating oxide or halide with moments into a metal.", "The magnetic orders were compared without spin–orbit coupling, which is strong on Ir, and can change which is lowest.", "r²SCAN can give a metal moments that are too large, or that the real one lacks, and can choose the wrong order."], "values": {"plasma_frequency_eV": 1.75, "rms_fermi_velocity_1e5_m_per_s": 1.52, "resistivity_times_mean_free_path_1e-16_ohm_m2": 27.3, "lowest_plasma_frequency_eV": 1.04, "highest_plasma_frequency_eV": 2.04, "resistivity_times_mean_free_path_along_best_axis_1e-16_ohm_m2": 20.9, "resistivity_times_mean_free_path_along_worst_axis_1e-16_ohm_m2": 61.5}, "structure": {"cell": {"a": 5.209, "b": 7.216, "c": 7.979, "beta": 92.69}, "sites": [["Ag", "2e", 0.0182, 0.25, 0.4672], ["Ir", "2a", 0, 0, 0], ["Ir", "4f", 0.4722, 0.0004, 0.6945], ["O", "2e", 0.1248, 0.25, 0.9829], ["O", "2e", 0.3465, 0.25, 0.6794], ["O", "2e", 0.3975, 0.25, 0.3047], ["O", "4f", 0.1624, 0.5675, 0.7952], ["O", "4f", 0.2717, 0.5382, 0.4785], ["O", "4f", 0.3173, 0.5597, 0.1162]], "relaxed_in": "r²SCAN", "starting_structure": "a calculated one from the Alexandria database"}, "ground_state": {"method": "r²SCAN", "program": "dft", "energy_above_hull_meV_per_atom": 95, "magnetic_order": "antiferromagnetic"}, "notes_on_the_results": {"notes": ["The plasma frequency is 2.04 eV along b, 1.98 at 21° from [101] and 1.04 at 3° from [10−1], with a root mean square of 1.75. On their own k-mesh, these sums have 0.59 states per eV and atom at the Fermi level.", "The resistivity times λ is 20.9 × 10⁻¹⁶ Ω m² along b, 21.9 at 19° from [101] and 61.5 at 5° from [10−1], with a harmonic mean of 27.3.", "The remaining notes are on the crystal's structure and ground state.", "Spin–orbit coupling takes the ground state's largest spin moment from 0.40 to 0.13 μB."]}, "run_times": {"this_property": ["r²SCAN single point with band energies, 11 runs (26 atoms, 320 k-points, spin-polarised): from 74 s (bands at 204 k-points) to 6.2 min (bands at 320 k-points) on 16 vCPUs, summing to 38 min.", "BoltzTraP2, band interpolation and Boltzmann transport, 4 runs (26 atoms): from 5 s (20 bands, 80 irreducible k-points) to 19 s (22 bands, 1,470 irreducible k-points) on 4 vCPUs (AMD EPYC), summing to 37 s.", "Together these used 10 vCPU-hours."]}}